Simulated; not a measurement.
{"formula": "SrLaAuSe3", "space_group": "Cmcm", "property": "Bader charges", "method": {"name": "r²SCAN+rVV10, with Bader's analysis of the density", "program": "our DFT code", "known_error": "In our tests on over 100 crystals, our DFT code's and VASP's mean charges of an element differed by 0.01 e in the median, and by about 0.3 e at most, in perchlorates, where our DFT code's match a calculation with all the electrons."}, "notes": ["Sites are numbered by element in the order of the structure's list, and are given only where an element's atoms differ by 0.05 e or more.", "A Bader charge is not an oxidation state: in a salt it's usually smaller, and in an alloy it also counts how the atoms share the space.", "Our own script averages the atoms' charges, and gives any maximum of the density on a bond between two like atoms of a non-metal or metalloid to those atoms.", "The values leave out spin–orbit coupling.", "The remaining notes are on the crystal's structure and ground state.", "The gap in r²SCAN+rVV10 is typically 20 to 30% too narrow, by our tests."], "values": {"mean_charges_e": {"Sr": 1.54, "La": 1.82, "Au": -0.26, "Se": -1.03}, "charges_of_unlike_sites_e": {"Se1": -0.98, "Se2": -1.06}, "mean_basin_volumes_Å3": {"Sr": 19.7, "La": 21.1, "Au": 24.3, "Se": 31.9}}, "structure": {"cell": {"a": 4.232, "b": 13.794, "c": 11.022}, "sites": [["Sr", "4c", 0, 0.2445, 0.25], ["La", "4a", 0, 0, 0], ["Au", "4c", 0, 0.5301, 0.25], ["Se", "4c", 0, 0.9097, 0.25], ["Se", "8f", 0, 0.3521, 0.5657]], "relaxed_in": "r²SCAN+rVV10", "starting_structure": "a calculated one from the Alexandria database"}, "ground_state": {"method": "r²SCAN+rVV10", "program": "our DFT code", "energy_above_hull_meV_per_atom": 69, "magnetic_order": "none"}, "run_times": {"this_property": ["Our DFT code, r²SCAN+rVV10 single point with Bader charges (12 atoms, 144 k-points): 40 s on 4 vCPUs (AMD EPYC)."]}}